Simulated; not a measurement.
{"property": "hyperfine couplings of a paramagnetic defect, as ESR and ENDOR would see them", "host": "bixbyite In₂O₃", "formula": "In2O3", "defect": "Mg on a site of In", "symbol": "Mg_In", "charge": 0, "spin_S": "1/2", "lies_on": "site 2 of In's 2 kinds (6 O at a mean 2.19 Å in the crystal)", "method": "Every coupling is calculated by DFT, and not measured, in the plane-wave PAW program VASP 6.6.1 (a patched build), with the tensors as in Szász, Hornos, Marsman and Gali (Phys. Rev. B 88, 075202). Each is under its method's name: the screened hybrid HSE06; DD-PBE0, an unscreened hybrid with a share of 1/ε∞ = 0.232 of exact exchange (with ε∞ from r²SCAN in our DFT code); the meta-GGA r²SCAN; or the GGA PBEsol. With less exact exchange a trapped carrier tends to spread further. The cell has 160 sites, on r²SCAN's lattice from our DFT code, with the Γ point alone, a cutoff of 405 eV and the PAW files In_d, Mg_pv and O. The starting structure and the spin came from an earlier search over sites, shapes and spins, in r²SCAN and HSE06 in our DFT code. HSE06 relaxed it at that spin, aiming at forces under 0.05 eV/Å. Each method was then made self-consistent at that one structure and spin, from HSE06's orbitals. The contact term includes VASP's perturbative term for the core's polarisation at O, which VASP finds with a GGA's potential in every method. It leaves out the frozen core's polarisation at In and Mg. The calculation is scalar-relativistic, with no spin–orbit coupling, and so has no g shift and no orbital term. It has no vibrations either. Nuclear spins, moments and abundances are from EasySpin's table, after Stone (IAEA INDC(NDS)-0658 and 0650).", "lab_check": "For nuclei other than transition-metal guests' own, the method passed its check against 73 measured couplings of 45 centres: HSE06's median error in a coupling's size was 7%, with 65 within 30%. DD-PBE0's was 7%, r²SCAN's 10% and PBEsol's 19%. HSE06's median error in 16 measured quadrupole couplings' sizes was 8%, and 58 of 71 centres had the point group of their source's model. Signs weren't checked, and many of the measured values were read from abstracts or from others' tables. Another 8 measured centres have no finished calculation.", "known_error": "In tests in HSE06 on a few centres, the largest coupling of the atom with the most spin changed by up to 7% in a cell twice as large (5 centres, in SiC, AlN, Si₃N₄ and HfO₂), by up to 3% with a higher cutoff and finer grids (9 centres), and by under 1% when relaxed further (10). In the first two of those tests, weaker couplings changed by up to 11% and 6%. All of those were at the Γ point. For five more centres in smaller cells of InGaZnO₄, In₂O₃ and ZnO, three of them at a mean-value point, the higher cutoff and finer grids changed none by over 4%. In narrower gaps the spin reaches further, and the errors are larger: for Se⁺ in Si, in PBEsol, 512 sites on a mesh changed the nearest Si's coupling by about 20%, and a weaker one by over a factor of two. Each PAW file was tested on a few small radicals or free ions, against all-electron X2C in PySCF in the same functional, with the coupling's operator by our own code. Each isotope below has VASP's error in a for the worst test with s-like spin, and for the worst with pure p or d spin, whose a comes from polarisation alone, where there was such a test. Those errors are percentages of the all-electron HSE06 value, and a positive one lies on the side away from zero. With p or d spin, much of r²SCAN's and PBEsol's difference from HSE06 in a is this error in the core's treatment, so b and the atoms' spins compare the functionals more fairly. The field gradients weren't tested in that way. Quadrupole couplings of B, Zn, Ga, Ge and In may be somewhat off. Searching 61 defects again, with three times the random moves, found a lower state at 7 of their 183 stable charges (4%).", "definitions": "Couplings are for H = S·A·I, with the state's whole spin S, and include the sign of the isotope's magnetic moment. The isotropic part a is the contact term. The axial part b is half of the dipolar principal value of largest size, so an axial tensor has a + 2b along its axis and a − b across it. At g = 2, 28.0 MHz splits a line by 1 mT. Vzz is the electric field gradient's principal value of largest size, and η is |Vxx − Vyy|/|Vzz|. In the methods other than HSE06, b and Vzz are from the principal values whose axes lie nearest to HSE06's. An atom's spin is the net spin, in electrons, of all the space that is nearer to it than to any other atom, so a vacancy's is shared among its neighbours. The parts by angular momentum are those within its PAW sphere, which misses much of a diffuse orbital and can take in some of a neighbour's. Places are in Å from the defect's middle. They and the axes are in the Cartesian frame of the primitive cell below. A small v is a vacancy.", "notes": ["The search met a lower state, at this charge or another, in which the host had rearranged further or another defect had formed. That state wasn't taken as a start."], "structure_in_HSE06": {"in_words": "One Mg lies on a 6-fold site of In, with 6 O at 2.09 to 2.17 Å.", "atoms_as_element_x_y_z_spin": ["Mg 0.00 0.00 0.00 -0.01", "O 0.90 -1.71 0.80 0.47", "O -0.91 -1.70 -0.81 0.47", "O -1.19 1.08 -1.40 0.01", "O 1.20 1.07 1.40 0.01", "O -1.56 0.69 1.35 0.00", "O 1.57 0.68 -1.34 0.00"]}, "spin_on_all_atoms_by_element": {"HSE06": {"In": -0.02, "Mg": -0.01, "O": 1.03}, "DD-PBE0": {"In": -0.02, "Mg": -0.01, "O": 1.03}, "r²SCAN": {"In": -0.02, "Mg": -0.01, "O": 1.03}, "PBEsol": {"In": -0.01, "Mg": -0.01, "O": 1.01}}, "isotopes": {"²⁵Mg": {"I": "5/2", "γ/2π_MHz/T": -2.608, "Q_barn": 0.199, "natural_abundance_percent": 10.0, "tests_on_radicals": {"with s-like spin": {"all_electron_a_in_HSE06_MHz": -177, "VASP's_error_percent": {"HSE06": 0, "r²SCAN": -6, "PBEsol": 0}}, "VASP's_error_in_b_in_HSE06_percent": 1}}, "¹⁷O": {"I": "5/2", "γ/2π_MHz/T": -5.774, "Q_barn": -0.0256, "natural_abundance_percent": 0.038, "tests_on_radicals": {"with s-like spin": {"all_electron_a_in_HSE06_MHz": -275, "VASP's_error_percent": {"HSE06": 3, "r²SCAN": 15, "PBEsol": 6}}, "with pure p spin": {"all_electron_a_in_HSE06_MHz": -58.8, "VASP's_error_percent": {"HSE06": 5, "r²SCAN": 69, "PBEsol": 19}}, "VASP's_error_in_b_in_HSE06_percent": 2}}, "¹¹⁵In": {"I": "9/2", "γ/2π_MHz/T": 9.386, "Q_barn": 0.77, "natural_abundance_percent": 95.71, "tests_on_radicals": {"with s-like spin": {"all_electron_a_in_HSE06_MHz": 3007, "VASP's_error_percent": {"HSE06": -3, "r²SCAN": 0, "PBEsol": 1}}, "with pure p spin": {"all_electron_a_in_HSE06_MHz": -489, "VASP's_error_percent": {"HSE06": -3, "r²SCAN": 2, "PBEsol": -2}}, "VASP's_error_in_b_in_HSE06_percent": 0}}}, "about_the_shells": "No symmetry was imposed on the runs. The approximate point group has those of the crystal's operations that keep the nearby atoms within 0.07 Å (0.2 Å in a flexible network, if its bonds match), and the main spins and their couplings within 15%, in HSE06 or on a mesh if one was run. Spins and tensors are averaged over it, since the supercell and its k-point often have less symmetry than the defect. Where they split like nuclei by more than that, the group found is too low. A shell is the nuclei of one element that lie about as far from the defect's middle and whose principal values match within about 5% of the largest, by symmetry or by chance. Its values are their mean, and its place, neighbours and axis are those of one of them. Only the defect's own atoms, those with the most spin and the most strongly coupled are given, and none that lies nearly as close to the defect's image in the next cell. The values are for one frozen structure, whose spin can be gathered on fewer atoms than ESR finds. A real centre that hops or tunnels between like distortions shows their average, and one on another of the host's sites may differ.", "approximate_point_group": "C2", "shells": [{"nucleus": "²⁵Mg", "count": 1, "role": "the defect's own", "place_Å": "0.00 0.00 0.00", "from_the_nearest_atom_with_the_most_spin_Å": 2.09, "neighbours": "6 O at 2.09 to 2.17 Å", "spin_on_each_atom": {"HSE06": -0.009, "DD-PBE0": -0.008, "r²SCAN": -0.007, "PBEsol": -0.005}, "spin_in_its_sphere_in_HSE06": {"s": -0.002, "p": -0.002}, "isotropic_a_MHz": {"HSE06": 4.76, "DD-PBE0": 4.63, "r²SCAN": 3.72, "PBEsol": 3.1}, "axial_b_MHz": {"HSE06": 0.15, "DD-PBE0": 0.15, "r²SCAN": 0.14, "PBEsol": 0.18}, "principal_values_in_HSE06_MHz": [5.05, 4.69, 4.53], "axis_of_b_in_HSE06": "-0.68 0.00 0.74", "quadrupole_coupling_eQVzz/h_MHz": {"HSE06": 4.04, "DD-PBE0": 4.01, "r²SCAN": 4.04, "PBEsol": 4.02}, "η_in_HSE06": 0.94}, {"nucleus": "¹⁷O", "count": 2, "role": "the one with the most spin in HSE06", "place_Å": "-0.91 -1.70 -0.81", "neighbours": "1 Mg at 2.09 Å and 3 In at 2.22 to 2.49 Å", "spin_on_each_atom": {"HSE06": 0.468, "DD-PBE0": 0.466, "r²SCAN": 0.443, "PBEsol": 0.407}, "spin_in_its_sphere_in_HSE06": {"s": 0.011, "p": 0.398}, "isotropic_a_MHz": {"HSE06": -56.0, "DD-PBE0": -53.7, "r²SCAN": -73.9, "PBEsol": -32.9}, "core's_part_of_a_in_HSE06_MHz": 64.1, "axial_b_MHz": {"HSE06": -73.2, "DD-PBE0": -72.9, "r²SCAN": -69.1, "PBEsol": -61.3}, "principal_values_in_HSE06_MHz": [-202, 17.9, 16.5], "axis_of_b_in_HSE06": "0.72 -0.19 0.66", "quadrupole_coupling_eQVzz/h_MHz": {"HSE06": -7.44, "DD-PBE0": -7.4, "r²SCAN": -6.8, "PBEsol": -5.96}, "η_in_HSE06": 0.27}, {"nucleus": "¹¹⁵In", "count": 2, "place_Å": "2.53 -0.39 2.19", "from_the_nearest_atom_with_the_most_spin_Å": 2.51, "neighbours": "5 O at 2.12 to 2.21 Å", "spin_on_each_atom": {"HSE06": -0.001, "DD-PBE0": -0.001, "r²SCAN": -0.001, "PBEsol": 0.002}, "spin_in_its_sphere_in_HSE06": {"s": -0.005, "p": -0.003, "d": 0.005}, "isotropic_a_MHz": {"HSE06": -142, "DD-PBE0": -138, "r²SCAN": -139, "PBEsol": -95.4}, "axial_b_MHz": {"HSE06": 2.03, "DD-PBE0": 2.12, "r²SCAN": 2.05, "PBEsol": 2.72}, "principal_values_in_HSE06_MHz": [-144, -143, -137], "axis_of_b_in_HSE06": "0.58 0.43 0.69", "quadrupole_coupling_eQVzz/h_MHz": {"HSE06": -116, "DD-PBE0": -116, "r²SCAN": -110, "PBEsol": -109}, "η_in_HSE06": 0.8}, {"nucleus": "¹¹⁵In", "count": 2, "place_Å": "2.51 -3.00 -0.03", "from_the_nearest_atom_with_the_most_spin_Å": 2.23, "neighbours": "6 O at 2.17 to 2.23 Å", "spin_on_each_atom": {"HSE06": -0.004, "DD-PBE0": -0.004, "r²SCAN": -0.004, "PBEsol": -0.003}, "spin_in_its_sphere_in_HSE06": {"s": -0.003, "p": -0.003}, "isotropic_a_MHz": {"HSE06": -62.2, "DD-PBE0": -60.7, "r²SCAN": -64.6, "PBEsol": -60.1}, "axial_b_MHz": {"HSE06": -1.53, "DD-PBE0": -1.49, "r²SCAN": -1.6, "PBEsol": -1.28}, "principal_values_in_HSE06_MHz": [-65.3, -60.9, -60.4], "axis_of_b_in_HSE06": "0.70 -0.67 -0.24", "quadrupole_coupling_eQVzz/h_MHz": {"HSE06": 151, "DD-PBE0": 150, "r²SCAN": 141, "PBEsol": 144}, "η_in_HSE06": 0.31}, {"nucleus": "¹¹⁵In", "count": 2, "place_Å": "-0.31 -3.00 -2.52", "from_the_nearest_atom_with_the_most_spin_Å": 2.23, "neighbours": "6 O at 2.12 to 2.23 Å", "spin_on_each_atom": {"HSE06": -0.004, "DD-PBE0": -0.004, "r²SCAN": -0.004, "PBEsol": -0.003}, "spin_in_its_sphere_in_HSE06": {"s": -0.002, "p": -0.003}, "isotropic_a_MHz": {"HSE06": -60.0, "DD-PBE0": -58.5, "r²SCAN": -61.3, "PBEsol": -55.2}, "axial_b_MHz": {"HSE06": -1.57, "DD-PBE0": -1.53, "r²SCAN": -1.69, "PBEsol": -1.4}, "principal_values_in_HSE06_MHz": [-63.1, -58.7, -58.1], "axis_of_b_in_HSE06": "-0.22 0.74 0.63", "quadrupole_coupling_eQVzz/h_MHz": {"HSE06": 139, "DD-PBE0": 138, "r²SCAN": 130, "PBEsol": 127}, "η_in_HSE06": 0.78}, {"nucleus": "¹¹⁵In", "count": 2, "place_Å": "5.40 -2.98 2.54", "from_the_nearest_atom_with_the_most_spin_Å": 4.99, "neighbours": "6 O at 2.12 to 2.24 Å", "spin_on_each_atom": {"HSE06": 0.0, "DD-PBE0": 0.0, "r²SCAN": 0.0, "PBEsol": 0.0}, "isotropic_a_MHz": {"HSE06": -12.8, "DD-PBE0": -12.4, "r²SCAN": -13.9, "PBEsol": -12.1}, "axial_b_MHz": {"HSE06": 0.47, "DD-PBE0": 0.49, "r²SCAN": 0.57, "PBEsol": 0.7}, "principal_values_in_HSE06_MHz": [-13.4, -13.2, -11.9], "axis_of_b_in_HSE06": "0.80 -0.27 0.53", "quadrupole_coupling_eQVzz/h_MHz": {"HSE06": -125, "DD-PBE0": -125, "r²SCAN": -119, "PBEsol": -120}, "η_in_HSE06": 0.6}, {"nucleus": "¹¹⁵In", "count": 2, "place_Å": "2.54 -2.99 5.06", "from_the_nearest_atom_with_the_most_spin_Å": 4.74, "neighbours": "6 O at 2.17 to 2.23 Å", "spin_on_each_atom": {"HSE06": 0.0, "DD-PBE0": 0.0, "r²SCAN": 0.0, "PBEsol": 0.0}, "isotropic_a_MHz": {"HSE06": -9.72, "DD-PBE0": -9.45, "r²SCAN": -11.1, "PBEsol": -10.1}, "axial_b_MHz": {"HSE06": 0.27, "DD-PBE0": 0.27, "r²SCAN": 0.33, "PBEsol": 0.45}, "principal_values_in_HSE06_MHz": [-10.0, -9.94, -9.19], "axis_of_b_in_HSE06": "0.42 -0.38 0.83", "quadrupole_coupling_eQVzz/h_MHz": {"HSE06": 156, "DD-PBE0": 156, "r²SCAN": 147, "PBEsol": 150}, "η_in_HSE06": 0.26}, {"nucleus": "¹¹⁵In", "count": 2, "place_Å": "0.00 -0.79 5.07", "from_the_nearest_atom_with_the_most_spin_Å": 4.45, "neighbours": "6 O at 2.12 to 2.24 Å", "spin_on_each_atom": {"HSE06": 0.0, "DD-PBE0": 0.0, "r²SCAN": 0.0, "PBEsol": 0.0}, "isotropic_a_MHz": {"HSE06": -8.56, "DD-PBE0": -8.38, "r²SCAN": -10.1, "PBEsol": -9.39}, "axial_b_MHz": {"HSE06": 0.18, "DD-PBE0": 0.18, "r²SCAN": 0.21, "PBEsol": 0.28}, "principal_values_in_HSE06_MHz": [-8.83, -8.65, -8.2], "axis_of_b_in_HSE06": "-0.32 0.19 0.93", "quadrupole_coupling_eQVzz/h_MHz": {"HSE06": 141, "DD-PBE0": 141, "r²SCAN": 135, "PBEsol": 137}, "η_in_HSE06": 0.7}], "agreement_between_methods": {"about": "Each is against HSE06. The overlap is 1 − Σ|s − s′|/Σ(|s| + |s′|) over all atoms, and is 1 where their spins are the same. The counts and the mean are over the shells above that have a principal value of 5 MHz or more in HSE06, and the mean is of the changes' sizes, in the principal value whose axis lies nearest to that of HSE06's largest. DD-PBE0 has nearly HSE06's share of exact exchange in this host, so their agreement is little test.", "DD-PBE0": {"overlap_of_the_atoms'_spins": 1.0, "shells_with_the_same_sign_of_a": "8 of 8", "same_strongest_shell": true, "mean_change_in_the_largest_principal_value_percent": 2}, "r²SCAN": {"overlap_of_the_atoms'_spins": 0.95, "shells_with_the_same_sign_of_a": "8 of 8", "same_strongest_shell": true, "mean_change_in_the_largest_principal_value_percent": 10}, "PBEsol": {"overlap_of_the_atoms'_spins": 0.89, "shells_with_the_same_sign_of_a": "8 of 8", "same_strongest_shell": true, "mean_change_in_the_largest_principal_value_percent": 15}}, "host_crystal": {"space_group": "Ia-3", "primitive_cell_Å": ["5.0785 5.0785 5.0785", "5.0785 -5.0785 -5.0785", "-5.0785 5.0785 -5.0785"], "supercell_matrix": [[-1, 1, 0], [-1, -1, -2], [-1, -2, -1]], "nearest_image_Å": 14.4}, "run_times": ["a rough start in PBEsol or PBEsol+U, an HSE06 relaxation, and the couplings in HSE06 and then in the three other methods, in VASP (160 atoms): 4,499 s on 32 vCPUs (AMD EPYC)."]}